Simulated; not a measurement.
{"formula": "BaGeS3", "space_group": "P2_1/c", "property": "spin–orbit splittings at the band edges", "method": {"name": "r²SCAN with spin–orbit coupling", "program": "dft", "known_error": "In our tests on 11 semiconductors with no atom heavier than tellurium, r²SCAN's split-off energies were typically 5% under the measured ones (in Carrier and Wei, arXiv:cond-mat/0403409), while its gaps are usually too narrow, and its spin splittings have had only one test against measurement (Sakano et al., arXiv:1205.3005)."}, "notes": ["The bands, and so the gap, were made self-consistent with spin–orbit coupling, with no atom moved.", "The crystal has an inversion, which with time reversal keeps every level twofold, so no band's spins are split.", "Coordinates of k are in the reciprocal axes of the conventional cell.", "The remaining notes are on the crystal's structure and ground state.", "A crystal with this formula and space group has been made, but this one began from another, predicted structure, and needn't have the same arrangement of atoms.", "The gap in r²SCAN+rVV10 is typically 20 to 30% too narrow, by our tests."], "caution": "The crystal's structure or ground state is in some doubt; see the notes after the results.", "values": {"r²SCAN_gap_without_the_coupling_eV": 2.28, "r²SCAN_gap_with_the_coupling_eV": 2.28, "valence_top_at": "zone-boundary point k = (0.5, 0, 0)", "conduction_bottom_at": "Γ", "valence_spin_splitting_meV": 0, "valence_spin_splitting_coefficient_α_eV_Å": 0, "conduction_spin_splitting_meV": 0, "conduction_spin_splitting_coefficient_α_eV_Å": 0}, "structure": {"cell": {"a": 6.077, "b": 6.86, "c": 12.08, "beta": 98.88}, "sites": [["Ba", "4e", 0.1251, 0.1669, 0.1533], ["Ge", "4e", 0.4254, 0.6761, 0.0701], ["S", "4e", 0.0845, 0.7017, 0.1031], ["S", "4e", 0.3782, 0.078, 0.8598], ["S", "4e", 0.4207, 0.6221, 0.8825]], "relaxed_in": "r²SCAN+rVV10", "starting_structure": "a calculated one from the Alexandria database"}, "ground_state": {"method": "r²SCAN+rVV10", "program": "dft", "energy_above_hull_meV_per_atom": 37, "magnetic_order": "none"}, "notes_on_the_results": {"notes": ["Without the coupling, neither edge is a threefold level that lies clear of the other bands, so no split-off energy is given.", "The remaining notes are on the crystal's structure and ground state.", "The crystal's relaxation moved far from the starting structure.", "The crystal lies 37 meV per atom above another structure of this formula, one from the Materials Project in space group P2_1/c too but with its atoms arranged differently."]}, "run_times": {"this_property": ["r²SCAN single point (20 atoms, 24 k-points): 12 s on 4 vCPUs (AMD EPYC).", "r²SCAN single point (20 atoms, 90 k-points): 12 s on 16 vCPUs (AMD EPYC).", "r²SCAN single point with band energies (20 atoms, 24 k-points, bands at 75 k-points): 19 s on 16 vCPUs (AMD EPYC).", "r²SCAN single point with band energies (20 atoms, 24 k-points, bands at 10 k-points): 18 s on 4 vCPUs (AMD EPYC).", "r²SCAN+SOC single point with band energies (20 atoms, 24 k-points, with a search for the band edges over many further k-points): 20 s on 16 vCPUs (AMD EPYC).", "Together these used 16 vCPU-minutes."]}}